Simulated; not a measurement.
{"formula": "NbN", "space_group": "P-6m2", "property": "dilute substitutional solute", "of": {"solute": "Ga"}, "method": {"name": "r²SCAN supercell, relaxed in a fixed cell and corrected for its strain", "program": "dft", "known_error": "In pure non-magnetic metals, plain r²SCAN missed 22 measured heats of solution by 0.13 eV on average and up to 0.5, 32 changes of volume by 0.6 Å³ and up to 3.8, with transition metals' the worst, and 18 bindings with a vacancy by 0.07 eV and up to 0.2, and all three heats at saturation were 0.3 to 0.7 eV too high; no compound was checked."}, "notes": ["One atom of Ga took the place of one of Nb or N in a supercell of 64 atoms that repeats every 9.7 Å, and the atoms were relaxed in the fixed cell. Each of two unlike sites was calculated.", "No site between the atoms was calculated. Each relaxation kept its starting symmetry, so a lower form with less would have been missed. Zero-point motion and the entropy of vibrations are left out.", "The remaining notes are on the crystal's structure and ground state.", "A real form can lie above another if it is made at high pressure or temperature. DFT can also misrank two forms, as r²SCAN puts rutile above anatase, and hcp Co above bcc."], "values": {"replaces": "Nb", "heat_of_solution_from_its_element_eV": 2.76, "chemical_potential_of_the_replaced_atom_for_that_heat_from_its_element_eV": -1.63, "heat_of_solution_at_saturation_eV": 3.04, "change_of_volume_Å3_per_solute_atom": -0.4}, "structure": {"cell": {"a": 2.953, "c": 2.877}, "sites": [["Nb", "1a", 0, 0, 0], ["N", "1d", "1/3", "2/3", 0.5]], "relaxed_in": "r²SCAN", "starting_structure": "a calculated one from the Materials Project"}, "ground_state": {"method": "r²SCAN", "program": "dft", "energy_above_hull_meV_per_atom": 6, "magnetic_order": "none"}, "notes_on_the_results": {"notes": ["Its heat of solution on Nb is 2.76 eV, counted from α-Ga (space group Cmce). That is for the growth of the host that favours the solute most, with a chemical potential, counted from the element at 0 K, of −1.63 eV for Nb, in equilibrium with N₂ gas at 1000 K and 1 bar. It would be 5.66 eV on N, in the growth that favours each. So those differences aren't site preferences. In a growth in which the host is poorest in Nb, the Ga prefers the site of Nb to that of N by 4.04 eV. In a growth in which the host is poorest in N, the Ga prefers the site of Nb to that of N by 1.76 eV. At saturation the heat on Nb is 3.04 eV, with chemical potentials, counted from the elements at 0 K, of −0.28 eV for Ga and −1.63 eV for Nb, in equilibrium with solid GaN from the Materials Project. The higher that is, the less dissolves.", "Relaxing moves the nearest atoms: 6 N by 0.09 Å outwards on average. By the cell's stress and the host's bulk modulus, each atom of Ga would shrink the crystal by 0.4 Å³, or 3% of a mean atom's volume. No moment was put on the solute.", "The remaining notes are on the crystal's structure and ground state.", "The crystal lies 6 meV per atom above another structure of this formula, one built by analogy with a form of TaN, in space group P-62m."]}, "run_times": {"this_property": ["Choice of a supercell: 4 s on 16 vCPUs (AMD EPYC).", "r²SCAN single point, 3 runs (2 atoms, 6,912 k-points): 8 to 14 s each on 4 vCPUs (AMD EPYC), summing to 32 s.", "r²SCAN single point, 4 runs (64 atoms): from 58 s (3×3×3 k-mesh, spin-polarised) to 2.8 min (6×6×6 k-mesh) on 16 vCPUs (AMD EPYC), summing to 7.0 min.", "r²SCAN relaxation in a fixed cell, 4 runs (64 atoms, 3×3×3 k-mesh): from 42 s (4 steps) to 49 s (6 steps) on 16 vCPUs (AMD EPYC), summing to 3.1 min.", "Together these used 2.8 vCPU-hours.", "Its runs, timed or not, include those on the perfect crystal, but not any shared ones behind its elements' energies and its competing phases."]}}